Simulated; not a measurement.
{"formula": "Ba6Er2Ga4O15", "space_group": "P2/c", "property": "orbital make-up of the electronic states", "method": {"name": "r²SCAN, with Löwdin's projections of the states", "program": "our DFT code", "known_error": "In our tests on 61 crystals, our DFT code and VASP agreed within 0.05 eV on a centre and 1 point on a share nine times in ten, but another choice of orbitals often changes a share by 10 to 60% of itself, and typically moves a centre by 0.1 eV, or by 0.3 for an early metal's d and 0.7 for a metal's p."}, "notes": ["Our DFT code projects the states on free atoms' orbitals, made orthogonal by Löwdin's method, and our own script averages over energy, so counts and shares are approximate.", "A shell's centre is the mean energy of the middle 80% of its filled states, over all its element's atoms, and its marks are the means around their 10% and 90% points. Its count includes its share of the bonds, so a formally empty shell has one too.", "What a shell has below the lowest energy that is counted, as in the 2s bands of N, O and F, is left out, so its count can be short.", "Energies are from the valence-band top, and states are counted down to −12 eV, or −17 for Ba 5p and Ga 4s. A shell may have gaps between its marks, so its centre is a mean and needn't be a level. Weight in a distant band can pull a mark far out, and the centre too.", "The shares of the highest filled and the lowest empty state are means over any states that are degenerate with them. Those within 0.3 eV can differ, since a flatter band nearby can outweigh that state.", "The empty d shell of Ba is projected on for the shares, and not for the counts.", "The d shells of Ba and Er are wide enough to take in part of the neighbours' states, so their weight in the filled states can be too high.", "These states are calculated without spin–orbit coupling, which would split Ba 5p.", "The remaining notes are on the crystal's structure and ground state.", "Er is calculated as trivalent, with its 4f electrons held in the core, so their moment and levels are left out. Its PAW file is pslibrary's, regenerated with an added f projector that was set by agreement with VASP.", "The gap in r²SCAN is usually too narrow, but the 4f levels that are left out, above all Pr's and Tb's, can really lie inside a wide gap, and make the real one narrower still."], "caution": "Some of these results are doubtful; see the notes after them.", "values": {"filled_shells": {"Ba 5p": {"electrons_per_atom": 5.9, "centre_eV": -10.43, "lower_mark_eV": -10.8, "upper_mark_eV": -9.6}, "Er 5d": {"electrons_per_atom": 1.4, "centre_eV": -2.1, "lower_mark_eV": -6.0, "upper_mark_eV": -0.9}, "Ga 4s": {"electrons_per_atom": 0.5, "centre_eV": -4.84, "lower_mark_eV": -9.4, "upper_mark_eV": -3.7}, "Ga 4p": {"electrons_per_atom": 0.8, "centre_eV": -2.55, "lower_mark_eV": -5.8, "upper_mark_eV": -1.5}, "O 2p": {"electrons_per_atom": 5.1, "centre_eV": -1.3, "lower_mark_eV": -3.5, "upper_mark_eV": -0.2}}, "shares_within_0.3_eV_of_the_valence_band_top_percent": {"O 2p": 93, "Ba 5d": 2, "the rest": 4}, "shares_within_0.3_eV_of_the_conduction_band_bottom_percent": {"Ba 5d": 22, "O 2p": 10, "Ga 4p": 6, "Ga 4s": 4, "Er 5d": 1, "the rest": 57}, "shares_of_the_highest_filled_state_percent": {"O 2p": 95, "the rest": 4}, "shares_of_the_lowest_empty_state_percent": {"Ba 5d": 18, "O 2p": 8, "Ga 4p": 5, "Ga 4s": 5, "Er 5d": 1, "the rest": 63}}, "structure": {"cell": {"a": 7.919, "b": 5.956, "c": 18.426, "beta": 91.33}, "sites": [["Ba", "2e", 0, 0.2226, 0.25], ["Ba", "2f", 0.5, 0.1747, 0.25], ["Ba", "4g", 0.0258, 0.25, 0.5898], ["Ba", "4g", 0.4997, 0.254, 0.9212], ["Er", "4g", 0.2468, 0.2485, 0.4104], ["Ga", "4g", 0.23, 0.2716, 0.767], ["Ga", "4g", 0.2452, 0.2459, 0.0579], ["O", "2e", 0, 0.6951, 0.25], ["O", "4g", 0.046, 0.2661, 0.1083], ["O", "4g", 0.2323, 0.0125, 0.5014], ["O", "4g", 0.2329, 0.4856, 0.992], ["O", "4g", 0.2467, 0.045, 0.8365], ["O", "4g", 0.2781, 0.461, 0.3117], ["O", "4g", 0.3118, 0.1659, 0.683], ["O", "4g", 0.4687, 0.2538, 0.0899]], "relaxed_in": "r²SCAN", "starting_structure": "a calculated one from the Materials Project"}, "ground_state": {"method": "r²SCAN", "program": "our DFT code", "energy_above_hull_meV_per_atom": 0, "magnetic_order_without_4f_moments": "none"}, "notes_on_the_results": {"notes": ["The highest energy at which Ba 5p holds most of the states is −10.10 eV, and the next band begins 4.55 eV above that.", "The rest of the states lies in shells that aren't named, such as most elements' outer s, or in no orbital, as between the atoms. At the conduction-band bottom it is so large that the named shells are a poor description. Most metals' empty p shells aren't projected on, so their neighbours' counts and shares take in part of that weight."]}, "run_times": {"this_property": ["Our DFT code, r²SCAN single point with density of states, 2 runs (54 atoms, 60 k-points, 210-point k-mesh for the density of states): 5.6 to 5.8 min each on 16 vCPUs (AMD EPYC).", "Of these, the runs added for the analysis of the shells (methods run: r²SCAN) used 90 vCPU-minutes.", "Of these, the runs added for the analysis of the band edges (methods run: r²SCAN) used 94 vCPU-minutes.", "A calculation may also rest on runs that weren't added for it."]}}